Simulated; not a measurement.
{"formula": "Ba2PbAmO6", "space_group": "P-1", "property": "Bader charges", "method": {"name": "r²SCAN, with Bader's analysis of the density", "program": "our DFT code", "known_error": "In our tests on over 100 crystals, our DFT code's and VASP's mean charges of an element differed by 0.01 e in the median, and by about 0.3 e at most, in perchlorates, where our DFT code's match a calculation with all the electrons."}, "notes": ["A Bader charge is not an oxidation state: in a salt it's usually smaller, and in an alloy it also counts how the atoms share the space.", "Our own script averages the atoms' charges, and gives any maximum of the density on a bond between two like atoms of a non-metal or metalloid to those atoms.", "The values leave out spin–orbit coupling.", "The remaining notes are on the crystal's structure and ground state.", "The crystal's structure is within 0.1 Å of space group I4/m.", "Nearly all the compounds of Am from which the hull is built are copies of like elements' compounds, so a missing competing phase is likelier than usual.", "A partly filled 5f shell has several states in r²SCAN, and a calculation can end in one that is up to 0.1 eV per atom above the lowest, with another gap and another ranking of the magnetic orders. An order of the 5f electrons can distort a crystal far more here than it really does: in our tests it strained a cubic one by 3.5%. In our tests against measurement, r²SCAN bound trivalent americium too weakly, by about 0.8 eV for each Am atom, and tetravalent by 0.4. So it can make americium divalent where it really isn't.", "r²SCAN puts the filled 5f levels of americium too high and the empty ones too low, so the real gap may be much wider than r²SCAN's, as it was by 1.5 to 2 eV in our tests of three dioxides.", "r²SCAN can choose the wrong magnetic order, or give one to a crystal that really has none."], "caution": "The crystal's structure or ground state is in some doubt; see the notes after the results.", "values": {"mean_charges_e": {"Ba": 1.59, "Pb": 2.08, "Am": 2.29, "O": -1.26}, "mean_basin_volumes_Å3": {"Ba": 23.7, "Pb": 13.7, "Am": 15.1, "O": 14.4}}, "structure": {"cell": {"a": 6.08, "b": 6.08, "c": 6.139, "alpha": 60.41, "beta": 60.37, "gamma": 89.99}, "sites": [["Ba", "2i", 0.2503, 0.7511, 0.4999], ["Pb", "1a", 0, 0, 0], ["Am", "1e", 0.5, 0.5, 0], ["O", "2i", 0.1999, 0.6962, 0.0096], ["O", "2i", 0.2486, 0.2381, 0.5108], ["O", "2i", 0.3, 0.2055, 0.9982]], "relaxed_in": "r²SCAN", "starting_structure": "a guess, made by putting other elements into another crystal's structure, with its cell estimated from like compounds, by learned potentials and a fit to DFT's volumes"}, "ground_state": {"method": "r²SCAN", "program": "our DFT code", "energy_above_hull_meV_per_atom": 0, "magnetic_order": "ferromagnetic"}, "notes_on_the_results": {"notes": ["The remaining notes are on the crystal's structure and ground state.", "The crystal's relaxation began in space group R-3 with 10 atoms in the primitive cell, and didn't keep that symmetry.", "The ground state's moments on americium are the spins alone, without the orbital moments that spin–orbit coupling brings. The real moments on americium, and their order, may be quite different, or they may vanish."]}, "run_times": {"this_property": ["Our DFT code, r²SCAN single point with Bader charges (40 atoms, 60 k-points, spin-polarised): 4.0 min on 16 vCPUs (Intel Xeon)."]}}